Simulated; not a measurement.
{"formula": "Ag2InS3", "space_group": "Cc", "property": "orbital make-up of the electronic states", "method": {"name": "r²SCAN, with Löwdin's projections of the states", "program": "our DFT code", "known_error": "In our tests on 61 crystals, our DFT code and VASP agreed within 0.05 eV on a centre and 1 point on a share nine times in ten, but another choice of orbitals often changes a share by 10 to 60% of itself, and typically moves a centre by 0.1 eV, or by 0.3 for an early metal's d and 0.7 for a metal's p."}, "notes": ["Our DFT code projects the states on free atoms' orbitals, made orthogonal by Löwdin's method, and our own script averages over energy, so counts and shares are approximate.", "A shell's centre is the mean energy of the middle 80% of its filled states, over all its element's atoms, and its marks are the means around their 10% and 90% points. Its count includes its share of the bonds, so a formally empty shell has one too.", "Energies are from the Fermi level, and states are counted down to −12 eV, or −17 for In 5s, In 5p and S 3p. A shell may have gaps between its marks, so its centre is a mean and needn't be a level. Weight in a distant band can pull a mark far out, and the centre too.", "Densities of states are of both spins, and are converged to about 5%, except beside narrow peaks and in dips. Those at the Fermi level are averaged over about 0.1 eV, so beside a steep edge they take in its tail.", "The rest of the states lies in shells that aren't named, such as most elements' outer s, or in no orbital, as between the atoms. Most metals' empty p shells aren't projected on, so their neighbours' counts and shares take in part of that weight.", "These states are calculated without spin–orbit coupling, which would split In 5p."], "structure": {"cell": {"a": 7.056, "b": 12.339, "c": 6.973, "beta": 108.89}, "sites": [["Ag", "4a", 0, 0.0836, 0], ["Ag", "4a", 0.0159, 0.2502, 0.5027], ["In", "4a", 0.0205, 0.415, 0.0116], ["S", "4a", 0.3881, 0.0804, 0.133], ["S", "4a", 0.3893, 0.2487, 0.627], ["S", "4a", 0.3894, 0.4155, 0.1262]], "relaxed_in": "r²SCAN", "starting_structure": "a calculated one from the Open Quantum Materials Database"}, "values": {"filled_shells": {"Ag 4d": {"electrons_per_atom": 9.7, "centre_eV": -3.42, "lower_mark_eV": -4.6, "upper_mark_eV": -1.3}, "In 5s": {"electrons_per_atom": 1.0, "centre_eV": -6.59, "lower_mark_eV": -13.1, "upper_mark_eV": -3.0}, "In 5p": {"electrons_per_atom": 1.5, "centre_eV": null, "lower_mark_eV": null, "upper_mark_eV": -1.5}, "S 3p": {"electrons_per_atom": 4.8, "centre_eV": -2.84, "lower_mark_eV": -5.1, "upper_mark_eV": -0.5}}, "states_at_the_fermi_level_per_eV_per_atom": 0.57, "mean_states_per_eV_per_atom_in_ranges_from_the_fermi_level": {"−1.5 to 0 eV": 0.8, "−0.3 to 0 eV": 0.6, "0 to 0.3 eV": 0.48, "0 to 1.5 eV": 0.11}, "shares_at_the_fermi_level_percent": {"S 3p": 67, "Ag 4d": 29, "In 5p": 1, "the rest": 3}, "states_at_the_fermi_level_per_eV_per_atom_of_its_element": {"Ag 4d": 0.48, "In 5s": 0.008, "In 5p": 0.037, "S 3p": 0.76}}, "ground_state": {"method": "r²SCAN", "program": "our DFT code", "energy_above_hull_meV_per_atom": 78, "magnetic_order": "none"}, "notes_on_the_results": {"notes": ["Part of In 5p lies far down, among the s bands, which pull its lower mark down to −12.7 eV, and can pull its centre too, which comes out at −5.87 eV, so neither is given as a value.", "Within 1.5 eV of the Fermi level the density of states, per eV and atom and averaged over about 0.1 eV, is highest (0.96) at the lower end of that range. Unaveraged, it is under 0.002, as in a gap or a very light band, from about +0.53 to +1.53 eV."]}, "run_times": {"this_property": ["Our DFT code, r²SCAN single point with density of states (12 atoms, 6×6×6 k-mesh, 1,210-point k-mesh for the density of states): 83 s on 16 vCPUs (AMD EPYC)."]}}